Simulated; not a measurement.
{"formula": "Tb5Au2Sb", "space_group": "I4/mcm", "property": "plasma frequency and Fermi velocity", "method": {"name": "r²SCAN", "program": "Our DFT code and BoltzTraP2 26.3.1", "known_error": "In our tests on 28 metals, its plasma frequencies missed the measured ones by 13% in the median and were mostly too high, most of all in the magnets Fe and FeSn, at 1.7 and 2.6 times the measured."}, "notes": ["BoltzTraP2 interpolated the bands from 2266 irreducible k-points. The sums over the Fermi surface are at 300 K, without spin–orbit coupling. The plasma frequency is Drude's, unscreened. All electrons are taken to have one mean free path λ, which isn't calculated. Correlations that make electrons heavier are left out.", "The remaining notes are on the crystal's structure and ground state.", "Tb is calculated as trivalent, with its 4f electrons held in the core, so their moment and levels are left out. Its PAW file is pslibrary's, regenerated with an added f projector that was set by agreement with VASP.", "The ground state's values with spin–orbit coupling are our DFT code's without it, plus the changes that VASP finds in r²SCAN, since our DFT code can't add it with our PAW files that hold 4f electrons in the core."], "values": {"plasma_frequency_eV": 2.29, "rms_fermi_velocity_1e5_m_per_s": 2.6, "resistivity_times_mean_free_path_1e-16_ohm_m2": 25.9, "lowest_plasma_frequency_eV": 2.16, "highest_plasma_frequency_eV": 2.55, "resistivity_times_mean_free_path_along_best_axis_1e-16_ohm_m2": 22.4, "resistivity_times_mean_free_path_along_worst_axis_1e-16_ohm_m2": 28.1}, "structure": {"cell": {"a": 8.084, "c": 13.001}, "sites": [["Tb", "4c", 0, 0, 0], ["Tb", "16l", 0.1556, 0.6556, 0.1421], ["Au", "8h", 0.3633, 0.8633, 0], ["Sb", "4a", 0, 0, 0.25]], "relaxed_in": "r²SCAN", "starting_structure": "a calculated one from the Materials Project"}, "ground_state": {"method": "r²SCAN", "program": "our DFT code", "energy_above_hull_meV_per_atom": 12, "magnetic_order_without_4f_moments": "none"}, "notes_on_the_results": {"notes": ["The plasma frequency is 2.16 eV in the ab plane and 2.55 along c, with a root mean square of 2.29. On their own k-mesh, these sums have 0.79 states per eV and atom at the Fermi level.", "The resistivity times λ is 28.1 × 10⁻¹⁶ Ω m² in the ab plane and 22.4 along c, with a harmonic mean of 25.9."]}, "run_times": {"this_property": ["Our DFT code, r²SCAN single point with band energies, 12 runs (16 atoms, 5×5×5 k-mesh): from 13 s (bands at 27 k-points) to 79 s (bands at 1,133 k-points) on 16 vCPUs (AMD EPYC), summing to 8.8 min.", "BoltzTraP2, band interpolation and Boltzmann transport, 6 runs (16 atoms, 12 bands): from 5 s (27 irreducible k-points) to 69 s (2,266 irreducible k-points) on 4 vCPUs (Intel Xeon), summing to 1.8 min.", "Together these used 2.5 vCPU-hours."]}}